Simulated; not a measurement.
{"formula": "Cs3NpO4(OH)2·3H2O", "space_group": "C2/c", "property": "surface energy and band edges", "of": {"face": "(1 1 -1)", "termination": "H, with 2 Cs at 0.45 Å, CsO2 at 0.65 Å, O at 0.95 Å, OH at 1.09 Å, 2 H at 1.23 Å, O3H at 1.42 Å, H at 1.60 Å, H at 1.76 Å and O2H at 2.02 Å beneath it as cut"}, "method": {"name": "r²SCAN on a slab, with HSE06 for the band edges that are marked so", "program": "dft", "known_error": "In our tests on ten faces, ionisation energies were on average 0.4 eV off in HSE06 and 0.8 in r²SCAN, and up to 1.1 and 1.7 too low (MgO), and seven faces' affinities 0.3 and 0.4 eV off on average, and up to 0.9 and 1.2; the surface energy is untested."}, "notes": ["The band edges are the crystal's own, and leave out the face's states in the gap.", "The slab is bare and stoichiometric. A learned potential (PET-OMat) chose its cut and starting positions, from which r²SCAN relaxed it, with its middle held. A reconstruction may have been missed.", "The remaining notes are on the crystal's structure and ground state.", "Where empty 5f levels set the gap, that in r²SCAN can be far narrower than a hybrid functional's, and we haven't tested it against measurement.", "With spin–orbit coupling a gap in r²SCAN is usually too narrow, so it needn't be nearer the real one than the gap without."], "values": {"surface_energy_J_per_m2": 0.2, "ionisation_energy_eV": 4.94, "electron_affinity_eV": 3.01, "ionisation_energy_hse06_eV": 5.85, "electron_affinity_hse06_eV": 2.01, "gap_at_face_eV": 1.82, "filled_surface_states_above_valence_top_eV": 0.1, "tensile_surface_stress_averaged_over_directions_N_per_m": 0.3, "outer_atoms_move_out_from_slab_middle_A": {"H": 0.02}}, "structure": {"cell": {"a": 12.582, "b": 11.5, "c": 8.035, "beta": 92.24}, "sites": [["Cs", "4e", 0, 0.0633, 0.25], ["Cs", "8f", 0.1993, 0.4089, 0.4539], ["Np", "4c", 0.25, 0.25, 0], ["O", "4e", 0, 0.5193, 0.25], ["O", "8f", 0.0715, 0.1839, 0.5817], ["O", "8f", 0.0784, 0.3436, 0.9929], ["O", "8f", 0.186, 0.1238, 0.8817], ["O", "8f", 0.2215, 0.1797, 0.2037], ["H", "8f", 0.0139, 0.2424, 0.5647], ["H", "8f", 0.0303, 0.4275, 0.838], ["H", "8f", 0.0592, 0.385, 0.0921], ["H", "8f", 0.097, 0.186, 0.6975]], "relaxed_in": "r²SCAN", "starting_structure": "a calculated one from the Materials Project", "slab": {"atoms": 126, "thickness_A": 17.7, "surface_cell": {"a": 8.52, "b": 11.54, "gamma": 87.4}}}, "ground_state": {"method": "r²SCAN", "program": "dft", "energy_above_hull_meV_per_atom": 0, "magnetic_order": "none"}, "notes_on_the_results": {"notes": ["The band edges in HSE06 rest on its gap for the crystal, of 3.83 eV. Spin–orbit coupling, which is left out, may narrow this gap, as it does those of UO₃'s forms by 0.4 to 1.0 eV (Wei et al., 2025). Without it, HSE06's gaps for four of those are 0.3 to 1.3 eV wider than the measured ones.", "The cut breaks 14.2 Cs–O (3.06 to 3.33 Å) bonds per nm², besides 4.1 Cs–O (3.62 Å) contacts and 2.0 H···O (2.15 Å) hydrogen bonds, for the two new faces together.", "The values leave out spin–orbit coupling, which takes the crystal's gap from 1.93 to 1.56 eV, and can move both band edges.", "Another cut of this face gives 0.24 J/m²."]}, "run_times": {"this_property": ["The learned potential PET-OMat, first guess at the structure, which DFT may not use (42 atoms): 16 s on 4 vCPUs (AMD EPYC).", "The learned potential PET-OMat, screening and relaxations of candidate slabs, 6 runs: from 2.5 min (at most 128 atoms, 1 face) to 18 min (at most 128 atoms, 13 faces) on 16 vCPUs, summing to 41 min.", "r²SCAN relaxation in a fixed cell, 8 runs (4 k-points, cell with vacuum): from 5.2 min (84 atoms, 9 steps) to 13 min (126 atoms, 8 steps) on 16 vCPUs (AMD EPYC), summing to 76 min.", "r²SCAN single point, 24 runs: from 8 s (42 atoms, 3×3×3 k-mesh) to 80 min (126 atoms, 49 k-points, cell with vacuum) on 16 vCPUs (AMD EPYC), summing to 4.0 h.", "r²SCAN single point (126 atoms, 9 k-points, cell with vacuum): 4.3 min on 32 vCPUs (Intel Xeon).", "r²SCAN single point with band energies, 5 runs: from 12 s (42 atoms, 18 k-points, bands at 1 k-point) to 7.3 min (126 atoms, 6 k-points, bands at 17 k-points, cell with vacuum) on 16 vCPUs (AMD EPYC), summing to 23 min.", "r²SCAN single point with band energies (42 atoms, 16 k-points, bands at 1 k-point): 36 s on 4 vCPUs (AMD EPYC).", "HSE06 single point, 4 runs: from 1.8 min (42 atoms, 16 k-points) to 40 min (84 atoms, 4 k-points, cell with vacuum) on 32 vCPUs (AMD EPYC), summing to 99 min.", "HSE06 single point (84 atoms, 4 k-points, cell with vacuum): 51 min on 16 vCPUs (AMD EPYC).", "Together these used 170 vCPU-hours.", "These runs were for 7 cuts of its faces together."]}}